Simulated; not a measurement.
{"film": "amorphous In–Ga–Zn oxide (In:Ga:Zn = 1:4:1)", "defect": "an oxygen vacancy", "method": "Plane-wave PAW DFT in VASP 6.6.1, with the potentials In_d, Ga_d_GW, Zn, O and H, at 450 eV, in a periodic amorphous cell of about 72 metal atoms, made self-consistent at the one k-point (¼, ¼, ¼). Each run begins with a rough one in PBEsol, which in a charged cell gives a BRMIX warning, as it starts from neutral atoms. Every run is a single point at a structure that r²SCAN relaxed in our DFT code, in a cell that a learned potential had quenched. A defect's structure is a minimum from a search about one site. It needn't be the lowest there, nor its charge the stable one. The cell has one defect for about 100 O, and a uniform background cancels any charge. Its O are matched to the perfect film's by the least movement, which also names any vacant site, and a distance from the defect is from the nearest of that site and its H. r²SCAN and LAK are meta-GGAs, and HSE06 is a screened hybrid. A shift is a core electron's binding energy, as XPS sees it, less its element's mean in the perfect cell. An initial-state shift has no hole, and is that of the depth of r²SCAN's 1s level, for the metals too. A shift with the hole comes from the cost in total energy of taking an electron from one atom's O 1s, In 3d, Ga 2p or Zn 2p shell and out of the cell, while the valence electrons relax, without spin, and the atoms and the other core electrons are held. That cost less the 1s level's depth is set against its mean over eight O, or two atoms of that metal, drawn at random from the perfect cell, and the difference is added to the initial-state shift. A defect's cell is aligned with the perfect one on the levels of the half of the atoms that lie furthest from the defect. The atoms described are any hydroxyl's O, the nearest metal to any H on metal and, where electrons are trapped, the nearby metal or pair of metals whose spheres gain most s electrons in r²SCAN. Beside an H, those must also match the metals that hold the electrons in our DFT code. If that leaves no O or no metal, the most changed one is added, which is that within 4 Å whose 1s level the defect moves most, up or down. In, Ga and Zn count as bonded to O within 2.65, 2.35 and 2.5 Å, and to H within 2.45, 2.2 and 2.25, and H to O within 1.3.", "film's_making": "The film is modelled by 8 cubic, periodic and stoichiometric cells of 174 atoms, with no surface and no hydrogen of their own. A learned potential cooled each from a melt, at 10 K/ps from 1,900 to 700 K, at no pressure. r²SCAN relaxed the cells to zero pressure, though a cube keeps a shear stress of about 1 GPa, and aged them: it put a vacancy (neutral, and +2) or a proton at each O, or a hydride beside each metal atom, relaxed, undid that and relaxed again, and kept any form that was over 0.04 eV lower with no O–O or metal–metal bond. A wider search can still find lower ones. A sputtered or ALD film isn't made so, and its structure may differ.", "known_errors": "An initial-state shift can have the wrong sign beside a defect: in our first 450 or so defects, r²SCAN's hole added 0.4 to 1.0 eV at a hydroxyl, and took 0.3 to 1.0 eV from a metal with trapped electrons, 0.2 ± 0.1 from a hydride's metal and 0.1 ± 0.2 from an O beside a vacancy. Beside a charged defect that was alone, with no free carriers, the shifts would be roughly 0.2 eV higher for each positive charge and lower for each negative one, which can be 100% of them, and that isn't added. The few drawn atoms leave the zero of the shifts with a hole unsure by about 0.04 eV, or 8% of a shift of 0.5 eV. In five defects' cells, a cutoff of 600 eV or four k-points moved r²SCAN's shifts by at most 0.01 eV, or 2% of their mean size. Between gases, such shifts were within about 5% of those of PySCF with all electrons, though each metal had only two or three gases. No larger cell was tried, and no second code has repeated a film.", "lab_check": "Against hydroxyls' measured O 1s shifts in eight crystalline hydroxides and oxyhydroxides, r²SCAN's were 14% (0.16 eV) off on average, mostly too small, which passes our bar of 25%. LAK's and HSE06's were 12% off. In amorphous InGaZnO₄, ZnGa₂O₄ and ZnAl₂O₄, seven separations of O 1s from a metal's line, less the same in that metal's own oxide, were 92% (0.23 eV) off in r²SCAN, which misses that bar, though the sources themselves scatter by 0.1 to 0.3 eV. The shifts of metal–metal bonds in GaSe and InSe had the right sign and were 33% too small, but are too few for a test. No shift at a vacancy or a hydride was checked.", "series": "XPS shifts: oxygen vacancies in amorphous In–Ga–Zn oxide (In:Ga:Zn = 1:4:1)", "cell": {"name": "cell 5, site 133", "atoms_with_no_defect": "In12 Ga48 Zn12 O102", "side_Å": 12.86, "film's_density_g/cm³": 5.53}, "charge": "+2", "metals_about_the_vacant_site_in_the_perfect_film": "Ga2Zn", "atoms_within_4_Å_of_the_defect_or_described_below,_by_their_numbers_in_this_cell,_xyz_in_Å": "the vacant site: 0.00 0.00 0.00; Ga 55: -2.07 0.98 -0.39; Zn 66: -1.38 -1.76 0.83; O 110: -2.07 0.07 1.20; Ga 51: 2.22 -0.13 -1.42; O 91: -1.54 -1.96 -1.11; O 109: 2.70 0.75 0.10; O 132: -1.70 1.00 -2.18; O 169: 1.05 0.30 -2.74; O 163: -1.44 2.63 0.19; O 75: 0.40 -2.85 0.95; O 160: 2.19 -1.95 -1.35; Ga 59: -0.18 1.66 -3.02; O 146: 1.98 1.18 2.77; Ga 40: 1.23 -2.30 2.49; Ga 31: 3.16 0.13 1.77; Ga 58: 1.54 -3.39 -0.43; O 126: 2.91 -1.68 1.89; O 147: 0.41 -1.22 3.67; Zn 70: -0.86 -2.52 -2.84; In 9: -1.28 2.95 2.26; Ga 54: 0.60 0.55 3.86", "atoms": [{"line": "O 1s of atom 110", "is": "the most changed O within 4 Å", "neighbours_(and_how_many_O_each_metal_has)": "Ga at 1.83 Å (4 O), Ga at 1.90 Å (4 O), Zn at 2.00 Å (4 O)", "from_the_defect_Å": 2.4, "in_the_perfect_film": "Ga at 1.81 Å (4 O), Ga at 1.88 Å (5 O), Zn at 2.07 Å (5 O)", "moved_from_there_Å": 0.17, "initial-state_shift_in_r²SCAN_eV": 0.6, "of_which_the_change_from_the_perfect_film_eV": 1.21, "shift_with_the_hole_eV": {"r²SCAN": 0.65, "LAK": 0.66, "HSE06": 0.67}}, {"line": "Ga 2p of atom 55", "is": "the most changed metal within 4 Å", "neighbours": "O at 1.83, 1.83, 1.86 and 1.92 Å; nearest metal Ga at 2.74 Å", "from_the_defect_Å": 2.32, "in_the_perfect_film": "O at 1.88, 1.90, 1.90, 1.90 and 2.16 Å; nearest metal Zn at 2.72 Å", "moved_from_there_Å": 0.43, "initial-state_shift_in_r²SCAN_eV": 0.41, "of_which_the_change_from_the_perfect_film_eV": 0.82, "shift_with_the_hole_eV": {"r²SCAN": 0.39, "LAK": 0.39, "HSE06": 0.41}}], "other_atoms_within_4_Å": {"columns": "the atom (and its neighbours), its distance from the defect in Å, its initial-state shift in r²SCAN, and the change in that from the perfect film, in eV", "rows": ["Zn 66 (4 O, was 5 O) 2.39 0.23 0.64", "Ga 51 (4 O) 2.64 0.02 0.53", "O 91 (GaZn2) 2.73 -0.43 0.41", "O 109 (Ga3) 2.81 0.24 0.46", "O 132 (Ga3Zn) 2.94 0.22 0.30", "O 169 (Ga3, was InGa3) 2.95 -0.02 0.09", "O 163 (InGa2) 3.00 0.26 0.37", "O 75 (Ga2Zn2) 3.03 0.33 0.12", "O 160 (Ga2Zn) 3.23 -0.30 0.09", "Ga 59 (4 O) 3.45 0.00 0.09", "O 146 (Ga3) 3.60 0.79 0.04", "Ga 40 (4 O) 3.61 -0.03 -0.04", "Ga 31 (4 O) 3.62 0.37 0.12", "Ga 58 (4 O) 3.75 -0.42 0.08", "O 126 (InGa2) 3.85 0.61 0.01", "O 147 (Ga2Zn) 3.89 -0.14 0.01", "Zn 70 (4 O) 3.89 0.36 0.12", "In 9 (5 O) 3.93 0.24 0.01", "Ga 54 (4 O) 3.95 -0.14 -0.03"]}, "initial-state_shifts_in_r²SCAN_of_the_cell's_101_O": {"mean_change_from_the_perfect_film_of_the_11_within_4_Å_eV": 0.28, "greatest_eV": {"here": 1.23, "at_the_same_sites_in_the_perfect_film": 1.21}, "number_over_+0.8_eV": {"here": 2, "at_the_same_sites_in_the_perfect_film": 3}}, "rough_addition_to_the_shifts_beside_the_defect_if_it_were_alone,_with_no_background_or_free_carriers,_as_a_point_charge_in_the_film's_calculated_static_permittivity_eV": 0.44, "mean_seconds_for_one_hole_on_16_vCPUs,_with_the_last_two_starting_from_r²SCAN's_orbitals": {"the start in PBEsol": 218, "r²SCAN": 376, "LAK": 331, "HSE06": 2302}, "run_times": ["r²SCAN ground state, with core levels and field gradients, in VASP, 2 runs (173 to 174 atoms): 490 to 514 s each on 16 vCPUs (Intel Xeon).", "single points with a core hole in r²SCAN, then LAK, then HSE06, in VASP, 2 runs (173 atoms): 3,095 to 3,362 s each on 16 vCPUs (AMD EPYC).", "LAK ground state, with core levels and field gradients, in VASP (173 atoms): 831 s on 16 vCPUs (AMD EPYC).", "HSE06 ground state, with core levels and field gradients, in VASP (173 atoms): 3,481 s on 16 vCPUs (AMD EPYC)."]}